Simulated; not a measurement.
{"formula": "Na3Mn4F12", "space_group": "Im-3", "property": "orbital make-up of the electronic states", "method": {"name": "r²SCAN+U (U = 1.7 eV on Mn), with Löwdin's projections of the states", "program": "our DFT code", "known_error": "In our tests on eleven compounds of Cr to Ni, VASP's U, which acts on other orbitals than our DFT code's, gave the d states 1 to 9 points more of the valence edge, in one made the lowest empty state another band's, and moved the d states' centre up by up to 0.4 eV and the anion's p down by up to 0.6 in the five where those were compared, while another choice of orbitals often changes a share by 10 to 60% of itself."}, "notes": ["Our DFT code projects the states on free atoms' orbitals, made orthogonal by Löwdin's method, and our own script averages over energy, so counts and shares are approximate.", "A shell's centre is the mean energy of the middle 80% of its filled states, over all its element's atoms, and its marks are the means around their 10% and 90% points. Its count includes its share of the bonds, so a formally empty shell has one too.", "What a shell has below the lowest energy that is counted, as in the 2s bands of N, O and F, is left out, so its count can be short.", "Energies are from the Fermi level, and states are counted down to −12 eV. A shell may have gaps between its marks, so its centre is a mean and needn't be a level. Weight in a distant band can pull a mark far out, and the centre too.", "The U lowers the filled states of the shell that it acts on and raises the empty ones, so these figures depend on its size.", "Densities of states are of both spins, and are converged to about 5%, except beside narrow peaks and in dips. Those at the Fermi level are averaged over about 0.1 eV, so beside a steep edge they take in its tail.", "The rest of the states lies in shells that aren't named, such as most elements' outer s, or in no orbital, as between the atoms. Most metals' empty p shells aren't projected on, so their neighbours' counts and shares take in part of that weight.", "The remaining notes are on the crystal's structure and ground state.", "r²SCAN+U can choose the wrong magnetic order, or give one to a crystal that really has none."], "caution": "The crystal's structure or ground state is in some doubt; see the notes after the results.", "structure": {"cell": {"a": 7.953}, "sites": [["Na", "6b", 0, 0.5, 0.5], ["Mn", "8c", 0.25, 0.25, 0.25], ["F", "24g", 0, 0.2078, 0.303]], "relaxed_in": "r²SCAN+U (U = 1.7 eV on Mn)", "starting_structure": "a calculated one from the Alexandria database"}, "values": {"filled_shells": {"Mn 3d": {"electrons_per_atom": 5.0, "centre_eV": -2.94, "lower_mark_eV": -6.1, "upper_mark_eV": -0.8}, "F 2p": {"electrons_per_atom": 5.7, "centre_eV": -4.92, "lower_mark_eV": -6.4, "upper_mark_eV": -3.5}}, "states_at_the_fermi_level_per_eV_per_atom": 0.18, "mean_states_per_eV_per_atom_in_ranges_from_the_fermi_level": {"−1.5 to 0 eV": 0.21, "−0.3 to 0 eV": 0.19, "0 to 0.3 eV": 0.17, "0 to 1.5 eV": 0.035}, "shares_at_the_fermi_level_percent": {"Mn 3d": 62, "F 2p": 36, "the rest": 1}, "states_at_the_fermi_level_per_eV_per_atom_of_its_element": {"Mn 3d": 0.53, "F 2p": 0.1}}, "ground_state": {"method": "r²SCAN+U", "program": "our DFT code", "energy_above_hull_meV_per_atom": 15, "magnetic_order": "ferromagnetic"}, "notes_on_the_results": {"notes": ["Within 1.5 eV of the Fermi level the density of states, per eV and atom and averaged over about 0.1 eV, is highest (0.29) at −1.35 eV. It stays above half of that from −1.73 to +0.23 eV, which reaches beyond those 1.5 eV. Within 1.5 eV of the Fermi level it is lowest (0.000) at the upper end of that range.", "The remaining notes are on the crystal's structure and ground state.", "The electrons with a U may settle in several states, and this is the lowest that a search found in this cell.", "The crystal comes out as a metal with its U, which suits insulators: a U favours moments, and an order of charges or orbitals that would open a gap can be missed."]}, "run_times": {"this_property": ["Our DFT code, r²SCAN+U single point with density of states (19 atoms, 7×7×7 k-mesh, 12×12×12 k-mesh for the density of states, spin-polarised): 39 s on 16 vCPUs (Intel Xeon)."]}}